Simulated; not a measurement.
{"formula": "In0.875Mn0.125N", "space_group": "P6_3mc", "property": "random alloy", "of": {"alloy": "In1-xMnxN", "x": 0.125}, "method": {"name": "r²SCAN on a special quasirandom cell of 64 atoms, at 0 K and without the entropy of mixing", "program": "The DFT code, and icet 4.0 for the arrangement", "known_error": "We have no test on such alloys, and in our tests on eight alloys of two metals, the mixing energy missed the measured or fitted one by 17 meV per atom on average, and by 48 in Cu–Au."}, "notes": ["Among measured and predicted phases the hull is of InN (P6_3mc) and MnN (Fm-3m), and lies 23 meV per atom below the end members in this structure, from which the mixing energy is taken.", "The cell's spins were started in the antiferromagnetic order that was found for MnN. No other start was tried, so a lower state may exist, and a real alloy's spins may be disordered. The mixing energy is taken from each end member's own lowest state, which for InN has no moments.", "In our tests on metals, r²SCAN made strong magnets' moments 14% too large on average, and gave moments to many that have no magnetic order, which can also shift a mixing energy.", "Without a U, r²SCAN's gap in a compound with moments on an open d shell can be several times too narrow, or missing.", "The cell holds only 4 Mn atoms, so it is a rough stand-in for a random alloy.", "The distances are means over each shared site's 4 nearest atoms."], "caution": "Some of these results are doubtful; see the notes after them.", "structure": {"cell": {"a": 3.509, "c": 5.655}, "sites": [[{"In": 0.875, "Mn": 0.125}, "2b", "1/3", "2/3", 0], ["N", "2b", "1/3", "2/3", 0.3789]], "relaxed_in": "r²SCAN", "starting_structure": "one between the relaxed InN and MnN, both begun in the structure of InN, which is a measured one from the Crystallography Open Database"}, "values": {"mixing_energy_meV_per_atom": 51.5, "interaction_parameter_eV_per_shared_site": 0.941, "formation_energy_eV_per_atom": -0.087, "net_spin_moment_μB_per_atom": 0.0, "mean_sizes_of_spin_moments_in_atomic_spheres_μB": {"Mn": 3.14}, "density_g_per_cm3": 6.69, "volume_Å3_per_atom": 15.07, "volume_above_vegards_law_percent": 0.8, "mean_nearest_neighbour_distances_Å": {"In–N": 2.16, "Mn–N": 1.99}}, "ground_state": {"method": "r²SCAN", "program": "dft", "energy_above_hull_meV_per_atom": 74}, "notes_on_the_results": {"notes": ["The cell has no gap in r²SCAN, so HSE06 wasn't run.", "By a learned potential, MnN would distort in this structure and gain 27 meV per atom. Its energy and volume leave that out, while the alloy's cell was free to distort, so the mixing energy may be too low, and the departure from Vegard's law may be the distortion's.", "The mixing energy takes the end members on the cell's own k-points, and would be 51.5 meV per atom with them on their usual meshes. In our tests on small cells of metals, the k-points left errors of up to 4 meV per atom in the mixing energy.", "The structure is the supercell's average, in InN's symmetry, and the atoms lie up to 0.32 Å from its sites. A learned potential took the relaxation's first steps, and DFT finished it.", "The formation energy is relative to tetragonal In, antiferromagnetic δ-Mn (lower in r²SCAN than its usual form) and N₂ molecules."]}, "run_times": {"this_property": ["r²SCAN single point, 3 runs (4 atoms): from 3 s (600 k-points, light settings) to 5 s (196 k-points, spin-polarised) on 4 vCPUs (AMD EPYC), summing to 12 s.", "r²SCAN relaxation (4 atoms, 847 k-points, 5 steps): 7 s on 4 vCPUs (AMD EPYC).", "r²SCAN relaxation (4 atoms, 4,332 k-points, 3 steps): 8 s on 16 vCPUs (AMD EPYC).", "r²SCAN single point with band energies, 2 runs (4 atoms, 847 k-points): 3 s (bands at 3 k-points) and 6 s (bands at 300 k-points) on 4 vCPUs (AMD EPYC).", "The learned potential PET-OMat, first guess at the structure, which DFT may not use (4 atoms): 11 s on 4 vCPUs (AMD EPYC).", "r²SCAN single point, 25 runs (spin-polarised): from 6 s (4 atoms, 847 k-points, light settings) to 12 s (8 atoms, 504 k-points, light settings) on 4 vCPUs (AMD EPYC), summing to 3.6 min.", "r²SCAN single point, 14 runs: from 7 s (8 atoms, 1,215 k-points, spin-polarised) to 5.2 min (64 atoms, 100 k-points, spin-polarised) on 16 vCPUs (AMD EPYC), summing to 9.9 min.", "r²SCAN relaxation, 4 runs (4 atoms, spin-polarised): from 8 s (384 k-points, 4 steps) to 29 s (1,176 k-points, 11 steps) on 4 vCPUs (AMD EPYC), summing to 64 s.", "r²SCAN relaxation, 9 runs (spin-polarised): from 9 s (8 atoms, 432 k-points, 2 steps) to 7.3 min (64 atoms, 48 k-points, 7 steps) on 16 vCPUs (AMD EPYC), summing to 13 min.", "r²SCAN single point with band energies (8 atoms, 4,000 k-points, bands at 686 k-points, spin-polarised): 60 s on 16 vCPUs (AMD EPYC).", "The learned potential PET-OMat, relaxations of the shaken end members, with the choice of their supercell (64 atoms): 86 s on 4 vCPUs (AMD EPYC).", "icet and the learned potential PET-OMat, search for a special quasirandom structure, and its relaxation to start DFT from (64 atoms): 42 s on 4 vCPUs (AMD EPYC).", "r²SCAN relaxation, unconverged, 2 runs (64 atoms, 48 k-points, spin-polarised): 9.1 min (7 steps) and 9.4 min (6 steps) on 16 vCPUs (AMD EPYC).", "Together these used 12 vCPU-hours.", "Its runs, timed or not, include those on its pure end members."]}}